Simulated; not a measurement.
{"formula": "Pt2InAl", "space_group": "Pmmm", "property": "electric field gradients and quadrupole couplings", "method": {"name": "r²SCAN", "program": "dft", "known_error": "These runs use's own PAW data, which differ from the ground state's."}, "notes": ["The gradients are for atoms at rest. Vzz is the tensor's principal value of largest size. A coupling is the size of eQVzz/h, for the isotope's tabulated quadrupole moment Q (Stone, IAEA, INDC(NDS)-0833, 2021).", "Spin–orbit coupling is left out, which can move the gradients at and beside Pt and In. In our tests it moved some heavy elements' by next to nothing, and Bi's in Bi₂Se₃ by over half.", "We haven't compared a gradient at Pt with measurement, so the known error doesn't cover it."], "caution": "Some of these results are doubtful; see the notes after them.", "structure": {"cell": {"a": 2.868, "b": 3.253, "c": 6.9}, "sites": [["Pt", "2q", 0, 0, 0.2871], ["In", "1f", 0.5, 0.5, 0], ["Al", "1h", 0.5, 0.5, 0.5]], "relaxed_in": "r²SCAN", "starting_structure": "a calculated one from the Alexandria database"}, "values": {"sites": {"Pt": {"Vzz_1e21_V_per_m2": -10.8, "asymmetry": 0.88, "Vzz_axis": "along a (towards a neighbouring Pt)"}, "In": {"Vzz_1e21_V_per_m2": 4.77, "asymmetry": 0.49, "isotope": "115In", "quadrupole_coupling_size_MHz": 89.1, "highest_NQR_line_MHz": 14.6}, "Al": {"Vzz_1e21_V_per_m2": -0.72, "asymmetry": 0.4, "isotope": "27Al", "quadrupole_coupling_size_MHz": 2.56, "highest_NQR_line_MHz": 0.747}}}, "ground_state": {"method": "r²SCAN", "program": "dft", "energy_above_hull_meV_per_atom": 101, "magnetic_order": "none"}, "notes_on_the_results": {"notes": ["By Löwdin's projections in the DFT code, Pt's d orbitals hold 9.10 electrons, and dxy + dx²−y² − (dxz + dyz)/2 − dz² is +0.07, with z along the axis of Vzz. These counts move charge from anions to cations, so they compare only between sites with like neighbours, and to about 0.03 electron. A positive imbalance makes Vzz more positive, but uneven p orbitals, which aren't counted, often outweigh it.", "The gradient at Pt is what is left of large parts that cancel.", "At In and Al, a coarser mesh of k-points may change the gradient by up to a quarter, or by 0.04 × 10²¹ V/m² where it is small.", "Where the asymmetry is near 1, Vzz's sign and axis say little.", "The remaining notes are on the crystal's structure and ground state.", "The crystal's relaxation began in space group P2/m with 4 atoms in the primitive cell, and ended within 0.03 Å of the higher symmetry of space group Pmmm."]}, "run_times": {"this_property": ["r²SCAN single point with electric field gradients (4 atoms, 15,400 k-points): 4.7 min on 4 vCPUs (Intel Xeon).", "r²SCAN single point with electric field gradients on a coarser k-mesh as a check (4 atoms, 5,824 k-points): 43 s on 4 vCPUs (Intel Xeon).", "r²SCAN single point (4 atoms, 3,136 k-points): 14 s on 4 vCPUs (AMD EPYC).", "Together these used 22 vCPU-minutes."]}}